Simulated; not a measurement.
{"formula": "Sc5Pt3", "space_group": "P6_3/mcm", "property": "plasma frequency and Fermi velocity", "method": {"name": "r²SCAN", "program": "The DFT code and BoltzTraP2 26.3.1", "known_error": "In our tests on 28 metals, its plasma frequencies missed the measured ones by 13% in the median and were mostly too high, most of all in the magnets Fe and FeSn, at 1.7 and 2.6 times the measured."}, "notes": ["BoltzTraP2 interpolated the bands from 2592 irreducible k-points. The sums over the Fermi surface are at 300 K, without spin–orbit coupling. The plasma frequency is Drude's, unscreened. All electrons are taken to have one mean free path λ, which isn't calculated. Correlations that make electrons heavier are left out."], "values": {"plasma_frequency_eV": 2.44, "rms_fermi_velocity_1e5_m_per_s": 2.22, "resistivity_times_mean_free_path_1e-16_ohm_m2": 19.4, "lowest_plasma_frequency_eV": 2.0, "highest_plasma_frequency_eV": 3.13, "resistivity_times_mean_free_path_along_best_axis_1e-16_ohm_m2": 12.4, "resistivity_times_mean_free_path_along_worst_axis_1e-16_ohm_m2": 27.2}, "structure": {"cell": {"a": 8.009, "c": 5.588}, "sites": [["Sc", "4d", "1/3", "2/3", 0], ["Sc", "6g", 0.2431, 0, 0.25], ["Pt", "6g", 0.6034, 0, 0.25]], "relaxed_in": "r²SCAN", "starting_structure": "a calculated one, made by putting other elements into a structure from the Materials Project or the Crystallography Open Database and relaxing it with the learned potential PET-OMat"}, "ground_state": {"method": "r²SCAN", "program": "dft", "energy_above_hull_meV_per_atom": 29, "magnetic_order": "none"}, "notes_on_the_results": {"notes": ["The plasma frequency is 2.00 eV in the ab plane and 3.13 along c, with a root mean square of 2.44. On their own k-mesh, these sums have 0.90 states per eV and atom at the Fermi level.", "The resistivity times λ is 27.2 × 10⁻¹⁶ Ω m² in the ab plane and 12.4 along c, with a harmonic mean of 19.4."]}, "run_times": {"this_property": ["r²SCAN single point with band energies, 14 runs (16 atoms, 175 k-points): from 14 s (bands at 35 k-points) to 95 s (bands at 864 k-points) on 16 vCPUs, summing to 10 min.", "BoltzTraP2, band interpolation and Boltzmann transport, 6 runs (16 atoms, 10 bands): from 3 s (35 irreducible k-points) to 74 s (2,592 irreducible k-points) on 4 vCPUs (AMD EPYC), summing to 1.7 min.", "Together these used 2.8 vCPU-hours."]}}